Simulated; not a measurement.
{"formula": "CaTaSbO6", "space_group": "P-31c", "property": "large polarons", "method": {"name": "r²SCAN, by Fröhlich's model and Feynman's solution of it, from the band masses, the Born charges and the vibrations at Γ", "program": "dft", "known_error": "In our tests on six simple semiconductors and halides, the electrons' coupling lay within 20% of the value that follows from measurements in five (listed by Devreese, arXiv:cond-mat/0004497) and was half of it in CuCl (whose measured phonon we took from memory), and holes, edges of d or f bands and compounds of Pb, Bi or Po weren't tested."}, "notes": ["Spin–orbit coupling is left out. Where an edge is made of the levels of Ta or Sb, other than s levels, it can change that carrier's mass severalfold, and the other values change with the mass.", "Masses are in electron masses, at the polar phonons' energy from each band edge, and α is the Fröhlich coupling. The model leaves out short-range forces, which can trap a carrier whatever its α.", "Here k is in the reciprocal vectors of the cell that is given.", "The remaining notes are on the crystal's structure and ground state.", "In a wide-gap oxide of Ti, V, Nb, Ta, Mo or W, the gap in r²SCAN is typically 0 to 15% below the measured edge of absorption, by our tests."], "structure": {"cell": {"a": 5.287, "c": 9.955}, "sites": [["Ca", "2b", 0, 0, 0], ["Ta", "2c", "1/3", "2/3", 0.25], ["Sb", "2d", "2/3", "1/3", 0.25], ["O", "12i", -0.001, 0.3705, 0.1413]], "relaxed_in": "r²SCAN", "starting_structure": "a calculated one from the Alexandria database"}, "values": {"electron_frohlich_coupling": 3.16, "electron_polaron_binding_meV": 217, "electron_polaron_mass_m_e": null, "hole_frohlich_coupling": null, "hole_polaron_binding_meV": null, "hole_polaron_mass_m_e": null, "mean_longitudinal_polar_phonon_meV": 69}, "ground_state": {"method": "r²SCAN", "program": "dft", "energy_above_hull_meV_per_atom": 63, "magnetic_order": "none"}, "notes_on_the_results": {"notes": ["ε∞ is 3.72 and ε₀ is 13.5, and 1/ε∞ − 1/ε₀, as a mean over directions, is 0.195. The longitudinal polar modes that screen most lie between 34 and 89 meV.", "Electrons, at Γ: the conductivity mass is 0.91, and α uses ⟨√m⟩² = 1.1. Summed over the polar modes, α is 3.16, and with a mean phonon of 66 meV the length √(ħ/2mω) is 7.1 Å. The polaron is bound by 217 meV, and its mass is 2.5. With the band's anisotropy, the coupling adds to the polaron's mass, to first order, as α = 4.27 would in a round band. By direction and band, the masses run from about 0.62 to 10 or more, so one mass stands for them only roughly. The band is no ellipsoid, and by a rough estimate its warping could change the polaron's mass by over a fifth. So the polaron's mass counts as no value.", "Holes, at a point near k = (0.5, −0.25, 0.45): the conductivity mass is 7.3, and α uses ⟨√m⟩² = 7.1. Summed over the polar modes, α is 7.39, and with a mean phonon of 70 meV the length √(ħ/2mω) is 2.8 Å. The polaron is bound by 606 meV, and its mass is 170. With the band's anisotropy, the coupling adds to the polaron's mass, to first order, as α = 8.32 would in a round band. By direction and band, the masses run from about 3.6 to 16 or more, so one mass stands for them only roughly. The polaron's binding and mass are unsure, since so strongly coupled a carrier may well trap itself and hop, which a large polaron's model doesn't describe. Many carriers would lie further from the edge than the band was followed, so the conductivity mass and the polaron's mass are rough. None of these numbers for the holes counts as a value, since in r²SCAN another valley at a point near k = (0.36, 0, 0), or a flat stretch of the band, lies within 0.05 eV of their edge, and the model leaves that out.", "Each band within 0.12 eV of an edge is calculated out to 0.4 Å⁻¹ from it, and interpolated smoothly between the calculated directions. The conductivity mass is from the carriers' mean squared speed in those bands, by Boltzmann's weights. Their kT is set to two fifths of the phonons' energy, so that a parabolic band's current would be carried at that energy.", "For the coupling and the range of masses, a band is taken as a parabola in each direction, which understates α and the polaron's mass where it flattens further out. Where it doesn't reach the phonons' energy, the parabola is fitted where it comes nearest to that, and is rough. In the coupling, a split-off band counts by its Boltzmann factor at 300 K, or is left out if it's over 0.04 eV away and flat in some direction. A polaron's mass is the conductivity mass times the factor that Feynman's whole solution gives for the ellipsoid that best fits its band."]}, "run_times": {"this_property": ["r²SCAN DFPT Γ-point phonons, permittivity and Born charges with their ground state (18 atoms, 48 k-points, further k-points of its own for the field's response): 55 s on 16 vCPUs (Intel Xeon).", "r²SCAN single point with band energies, 2 runs (18 atoms, 48 k-points): 8 s (bands at 56 k-points) and 43 s (bands at 197 k-points) on 16 vCPUs (Intel Xeon).", "r²SCAN single point with band energies, 2 runs (18 atoms, 48 k-points, bands at 15 k-points): 11 s each on 4 vCPUs (Intel Xeon).", "Together these used 30 vCPU-minutes."]}}